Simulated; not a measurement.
{"material": "ZrRh₃ on AlN(0001)", "family": "contacts to nitride semiconductors", "design": {"semiconductor": "AlN", "face": "(0001)", "contact": "ZrRh3"}, "name": "ZrRh₃ on AlN(0001)", "semiconductor": "AlN", "semiconductor_face": "(0001)", "contact": "ZrRh3", "contact_structure": "relaxed from COD 1539035", "contact_space_group": "Pm-3m", "spin": "none, so any magnetic order is left out", "terminating_element": null, "segregated_element": null, "method": "Periodic cells of alternating semiconductor and contact, each with two interfaces and its own orientation of the contact, which takes the strain. The learned potential PET-MAD chose each cell's endings and arrangement. Our DFT code then relaxed all but the semiconductor's middle in r²SCAN (PAW, 480 eV). A barrier joins r²SCAN's Fermi level to the bulk's HSE06 band edges through the electrostatic potential in that middle, with spin–orbit coupling in the valence edge. It is the named face's, and the interface energy is the mean of that face's and the opposite one's. The interface energy is against the bulk semiconductor and the strained contact, whose strain energy is the learned potential's, at the chemical potentials given, which are in the middle of any range that is left free, and against the pure element for any added atoms. That with no reservoir has each cell at the potentials that favour it least, of those that the two crystals allow. A relaxation has settled once its forces are under 0.12 eV/Å and the next step promises under 0.03 eV, or once they are under 0.35 eV/Å and two steps have gained under 0.03 eV.", "check_against_measurements": {"summary": "This method failed its comparison with measurements on such contacts. Against published electron barriers of 13 contacts on GaN and AlN, it was 1.16 eV off (root mean square), though studies of n-type and p-type layers differ by more than that among themselves. Within one study, the difference between two contacts was 1.00 eV off, which is worse than the 0.42 eV of predicting none. AlGaN₂, BN, most compounds and interface energies are unchecked. That comparison came before the search was made to favour stoichiometric faces, and a rerun of most of its cases was still worse than predicting none. The calculated gaps of GaN and AlN are 3.15 and 5.61 eV, against a measured 3.43 (Liu et al., MRS Proceedings) and 6.02 (Physical Review B 82, 075208, 2010). So these values are this method's, and aren't known to be a real contact's.", "properties": {}}, "notes": ["on this polar face the barrier is rough, as the potential's slope in the semiconductor's middle is followed in a straight line to the face", "every interface is clean and at 0 K; the search lets the outer 3 to 4 Å of each crystal mix, which for a reactive metal can take up most or all of the contact, as that may be only 11 Å thick", "the search is short and can miss the lowest arrangement, and the barriers have no image lowering or band bending", "the k-mesh is shifted to leave out the zone's centre, so states at a band's very edge aren't sampled; a negative barrier means that the Fermi level lies in the band, and its size is rough", "VASP supplied the band edges' small steps from the k-mesh to the true extrema, and the spin–orbit shift", "in choosing the cells, any more or less N than a stoichiometric face has was priced at whichever end of the semiconductor's range of chemical potentials favours it least", "the search could add or remove outer atoms, so the element that meets the contact needn't be the one that usually ends this face"], "electron_barrier_eV": 3.17, "hole_barrier_eV": 2.44, "hse06_band_gap_eV": 5.61, "interface_energy_J_per_m2": 1.94, "interface_energy_with_no_reservoir_J_per_m2": 2.6, "values_are": "means over the cells", "cells_without_a_result": 0, "barrier_standard_error_eV": 0.2, "barrier_standard_error_is": "from these cells' scatter", "chemical_potentials_against_the_elements_eV": {"Al": -1.63, "N": -1.63, "Zr": -1.49, "Rh": -0.5}, "cells": [{"contact_face": "(100)", "contact_strains_percent": [0.6, -3.2], "area_angstrom2": 75.2, "formula": "Al81N81Rh50Zr20", "electron_barrier_eV": 2.97, "hole_barrier_eV": 2.64, "interface_energy_J_per_m2": 1.88, "rough_electron_barrier_at_the_opposite_face_eV": 2.85, "k_mesh": [6, 2, 1], "largest_force_eV_per_angstrom": 0.023, "relaxation_settled": true, "thickest_mixed_layer_angstrom": 0.0, "contact_atoms": 70, "contact_atoms_over_3.6_angstrom_from_the_semiconductors": 50, "structure_from_the_learned_potential": {"lattice_angstrom": [[0.0, 5.38, 0.0], [-13.977, -2.69, 0.0], [-5.699, 0.17, 37.006]], "species": ["Rh", "Rh", "Rh", "Rh", "Rh", "Rh", "Rh", "Rh", "Rh", "Rh", "Rh", "Rh", "Rh", "Rh", "Zr", "Zr", "Zr", "Rh", "Zr", "Zr", "N", "N", "N", "N", "N", "N", "N", "N", "N", "Al", "Al", "Al", "Al", "Al", "Al", "Al", "Al", "Al", "N", "N", "N", "N", "N", "N", "N", "N", "N", "Al", "Al", "Al", "Al", "Al", "Al", "Al", "Al", "Al", "N", "N", "N", "N", "N", "N", "N", "N", "N", "Al", "Al", "Al", "Al", "Al", "Al", "Al", "Al", "Al", "N", "N", "N", "N", "N", "N", "N", "N", "N", "Al", "Al", "Al", "Al", "Al", "Al", "Al", "Al", "Al", "N", "N", "N", "N", "N", "N", "N", "N", "N", "Al", "Al", "Al", "Al", "Al", "Al", "Al", "Al", "Al", "N", "N", "N", "N", "N", "N", "N", "N", "N", "Al", "Al", "Al", "Al", "Al", "Al", "Al", "Al", "Al", "N", "N", "N", "N", "N", "N", "N", "N", "N", "Al", "Al", "Al", "Al", "Al", "Al", "Al", "Al", "Al", "N", "N", "N", "N", "N", "N", "N", "N", "N", "Al", "Al", "Al", "Al", "Al", "Al", "Al", "Al", "Al", "N", "N", "N", "N", "N", "N", "N", "N", "N", "Al", "Al", "Al", "Al", "Al", "Al", "Al", "Al", "Al", "Rh", "Rh", "Rh", "Rh", "Rh", "Zr", "Zr", "Zr", "Zr", "Zr", "Rh", "Rh", "Rh", "Rh", "Rh", "Rh", "Rh", "Rh", "Rh", "Rh", "Zr", "Zr", "Zr", "Zr", "Zr", "Rh", "Rh", "Rh", "Rh", "Rh", "Rh", "Rh", "Rh", "Rh", "Rh", "Rh", "Rh", "Rh", "Rh", "Rh", "Zr", "Zr", "Zr", "Zr", "Zr", "Rh", "Rh", "Rh", "Rh", "Rh"], "cartesian_positions_angstrom": [[-8.24, -1.235, -14.348], [-2.647, 1.452, -14.348], [-8.252, 1.459, -14.335], [-2.636, 4.149, -14.334], [-5.445, 4.122, -14.316], [-5.444, 1.433, -14.316], [-11.021, -1.248, -14.26], [-13.844, -1.246, -14.261], [-13.853, 1.464, -14.246], [-11.014, 1.466, -14.245], [-6.921, 2.759, -12.386], [-3.97, 0.067, -12.385], [-1.345, 2.804, -12.357], [-9.545, 0.114, -12.357], [-12.43, 0.088, -12.35], [-4.145, 2.779, -12.356], [-6.742, 0.091, -12.353], [-12.437, 2.745, -12.243], [-9.624, 2.86, -12.241], [-1.266, 0.172, -12.236], [-3.038, -0.004, -10.339], [-0.015, 0.003, -10.33], [-7.833, 2.686, -10.338], [-10.857, 2.693, -10.326], [-9.327, -0.027, -10.231], [-1.543, 2.662, -10.229], [-6.25, 0.001, -10.225], [-4.621, 2.691, -10.224], [-12.425, 0.002, -10.187], [-6.221, 1.815, -9.709], [-4.651, -0.875, -9.709], [-12.424, 1.796, -9.675], [-10.88, -0.898, -9.659], [-13.968, -0.899, -9.658], [-7.788, -0.925, -9.648], [-3.084, 1.765, -9.648], [-9.322, 1.729, -9.624], [-1.549, 4.418, -9.624], [-6.224, 1.808, -7.798], [-4.647, -0.882, -7.799], [-12.424, 1.805, -7.781], [-10.868, -0.906, -7.766], [-0.003, 1.783, -7.765], [-1.549, 4.478, -7.762], [-9.322, 1.789, -7.762], [-7.773, -0.908, -7.766], [-3.099, 1.782, -7.765], [-4.662, 2.698, -7.198], [-6.21, 0.008, -7.198], [-12.424, 0.001, -7.182], [-10.876, 2.691, -7.157], [-13.972, -2.689, -7.156], [-3.11, -0.003, -7.158], [-9.321, -0.013, -7.156], [-7.762, 2.687, -7.158], [-1.551, 2.677, -7.156], [-12.424, 0.0, -5.283], [-9.318, -0.002, -5.271], [-10.871, 2.687, -5.271], [-6.21, 0.001, -5.293], [-7.765, 2.688, -5.272], [-3.106, -0.002, -5.272], [-4.661, 2.691, -5.293], [0.0, -0.003, -5.271], [-1.553, 2.688, -5.271], [0.001, 1.793, -4.676], [-10.873, -0.897, -4.676], [-12.424, 1.79, -4.674], [-7.761, -0.896, -4.678], [-9.317, 1.792, -4.672], [-4.663, 4.481, -4.681], [-6.209, 1.791, -4.681], [-1.554, 4.482, -4.672], [-3.111, 1.794, -4.678], [0.0, 1.793, -2.781], [-10.871, -0.897, -2.781], [-12.424, 1.793, -2.781], [-7.765, -0.897, -2.781], [-9.318, 1.793, -2.781], [-4.659, 4.483, -2.781], [-6.212, 1.793, -2.781], [-1.553, 4.483, -2.781], [-3.106, 1.793, -2.781], [-12.424, 0.0, -2.193], [-9.318, 0.0, -2.193], [-10.871, 2.69, -2.193], [-6.212, 0.0, -2.193], [-7.765, 2.69, -2.193], [-3.106, 0.0, -2.193], [-4.659, 2.69, -2.193], [0.0, 0.0, -2.193], [-1.553, 2.69, -2.193], [-12.424, 0.0, -0.294], [-9.318, 0.0, -0.294], [-10.871, 2.69, -0.294], [-6.212, 0.0, -0.294], [-7.765, 2.69, -0.294], [-3.106, 0.0, -0.294], [-4.659, 2.69, -0.294], [0.0, 0.0, -0.294], [-1.553, 2.69, -0.294], [0.0, 1.793, 0.294], [-10.871, -0.897, 0.294], [-12.424, 1.793, 0.294], [-7.765, -0.897, 0.294], [-9.318, 1.793, 0.294], [-4.659, 4.483, 0.294], [-6.212, 1.793, 0.294], [-1.553, 4.483, 0.294], [-3.106, 1.793, 0.294], [0.0, 1.793, 2.193], [-10.871, -0.897, 2.193], [-12.424, 1.793, 2.193], [-7.765, -0.897, 2.193], [-9.318, 1.793, 2.193], [-4.659, 4.483, 2.193], [-6.212, 1.793, 2.193], [-1.553, 4.483, 2.193], [-3.106, 1.793, 2.193], [-12.424, 0.0, 2.781], [-9.318, 0.0, 2.781], [-10.871, 2.69, 2.781], [-6.212, 0.0, 2.781], [-7.765, 2.69, 2.781], [-3.106, 0.0, 2.781], [-4.659, 2.69, 2.781], [0.0, 0.0, 2.781], [-1.553, 2.69, 2.781], [-12.423, 0.008, 4.683], [-9.321, -0.005, 4.69], [-10.876, 2.692, 4.687], [-6.207, 0.005, 4.685], [-7.759, 2.686, 4.69], [-3.112, -0.003, 4.691], [-4.662, 2.696, 4.684], [0.006, 0.0, 4.689], [-1.551, 2.685, 4.691], [0.013, 1.794, 5.263], [-10.884, -0.896, 5.267], [-12.421, 1.792, 5.282], [-7.755, -0.895, 5.253], [-9.323, 1.796, 5.251], [-4.668, 4.481, 5.28], [-6.2, 1.792, 5.276], [-1.551, 4.486, 5.252], [-3.117, 1.795, 5.257], [-9.324, 1.795, 7.151], [-1.549, 4.483, 7.154], [-7.749, -0.894, 7.154], [-3.125, 1.796, 7.162], [-13.95, -0.892, 7.174], [-10.897, -0.893, 7.182], [-6.187, 1.794, 7.2], [-4.677, -0.897, 7.208], [-12.418, 1.795, 7.213], [-1.552, 2.674, 7.677], [-9.318, -0.011, 7.678], [-7.764, 2.685, 7.7], [-3.104, -0.0, 7.716], [-0.008, 0.008, 7.747], [-10.856, 2.7, 7.766], [-6.228, 0.011, 7.794], [-4.645, 2.702, 7.808], [-12.426, 0.016, 7.814], [-1.555, 2.615, 9.558], [-9.311, -0.062, 9.558], [-7.788, 2.647, 9.588], [-3.077, -0.027, 9.612], [-0.05, 0.006, 9.666], [-10.809, 2.714, 9.704], [-6.276, 0.041, 9.766], [-4.607, 2.739, 9.804], [-12.436, 0.062, 9.828], [-1.572, 4.355, 10.182], [-9.281, 1.67, 10.212], [-7.827, -0.994, 10.262], [-3.045, 1.721, 10.296], [-0.044, 1.79, 10.326], [-12.422, 1.952, 10.338], [-10.834, -0.854, 10.336], [-4.653, -0.767, 10.344], [-6.231, 1.895, 10.341], [-1.403, 3.024, 12.58], [-9.677, 0.314, 12.601], [-7.019, 2.946, 12.666], [-4.093, 0.243, 12.703], [-12.556, -2.447, 12.736], [-12.519, 0.241, 12.786], [-4.246, 2.922, 12.803], [-6.844, 0.248, 12.83], [-9.829, 2.994, 12.886], [-1.315, 0.325, 12.905], [-2.757, 4.302, 14.718], [-13.945, 1.605, 14.722], [-11.138, 1.602, 14.722], [-8.342, 1.618, 14.721], [-8.349, -1.058, 14.725], [-5.554, -1.097, 14.725], [-5.548, 1.602, 14.728], [-2.756, 1.639, 14.733], [-13.941, -1.049, 14.741], [-11.145, -1.059, 14.74], [-6.95, 0.272, 16.746], [-4.152, 2.963, 16.752], [-12.544, 0.278, 16.755], [-9.738, 2.964, 16.733], [-1.37, 0.277, 16.736], [-6.942, 2.959, 16.728], [-4.154, 0.268, 16.724], [-12.544, -2.42, 16.717], [-9.74, 0.277, 16.73], [-1.365, 2.971, 16.742], [-5.544, 1.62, 18.728], [-2.766, 4.31, 18.732], [-11.142, 1.62, 18.711], [-8.339, -1.072, 18.715], [-13.945, -1.07, 18.715], [-8.341, 1.618, 18.717], [-5.543, -1.074, 18.729], [-13.947, 1.622, 18.717], [-11.142, -1.074, 18.71], [-2.768, 1.62, 18.731], [-6.943, 0.278, 20.702], [-4.157, 2.97, 20.748], [-12.552, 0.274, 20.687], [-9.737, 2.964, 20.691], [-1.369, 0.279, 20.705], [-6.933, 2.969, 20.728], [-4.156, 0.277, 20.752], [-12.542, -2.417, 20.699], [-9.744, 0.272, 20.699], [-1.377, 2.97, 20.728]]}, "structure_relaxed_in_r2scan": {"lattice_angstrom": [[0.0, 5.38, 0.0], [-13.977, -2.69, 0.0], [-5.698, 0.107, 36.996]], "species": ["Rh", "Rh", "Rh", "Rh", "Rh", "Rh", "Rh", "Rh", "Rh", "Rh", "Rh", "Rh", "Rh", "Rh", "Zr", "Zr", "Zr", "Rh", "Zr", "Zr", "N", "N", "N", "N", "N", "N", "N", "N", "N", "Al", "Al", "Al", "Al", "Al", "Al", "Al", "Al", "Al", "N", "N", "N", "N", "N", "N", "N", "N", "N", "Al", "Al", "Al", "Al", "Al", "Al", "Al", "Al", "Al", "N", "N", "N", "N", "N", "N", "N", "N", "N", "Al", "Al", "Al", "Al", "Al", "Al", "Al", "Al", "Al", "N", "N", "N", "N", "N", "N", "N", "N", "N", "Al", "Al", "Al", "Al", "Al", "Al", "Al", "Al", "Al", "N", "N", "N", "N", "N", "N", "N", "N", "N", "Al", "Al", "Al", "Al", "Al", "Al", "Al", "Al", "Al", "N", "N", "N", "N", "N", "N", "N", "N", "N", "Al", "Al", "Al", "Al", "Al", "Al", "Al", "Al", "Al", "N", "N", "N", "N", "N", "N", "N", "N", "N", "Al", "Al", "Al", "Al", "Al", "Al", "Al", "Al", "Al", "N", "N", "N", "N", "N", "N", "N", "N", "N", "Al", "Al", "Al", "Al", "Al", "Al", "Al", "Al", "Al", "N", "N", "N", "N", "N", "N", "N", "N", "N", "Al", "Al", "Al", "Al", "Al", "Al", "Al", "Al", "Al", "Rh", "Rh", "Rh", "Rh", "Rh", "Zr", "Zr", "Zr", "Zr", "Zr", "Rh", "Rh", "Rh", "Rh", "Rh", "Rh", "Rh", "Rh", "Rh", "Rh", "Zr", "Zr", "Zr", "Zr", "Zr", "Rh", "Rh", "Rh", "Rh", "Rh", "Rh", "Rh", "Rh", "Rh", "Rh", "Rh", "Rh", "Rh", "Rh", "Rh", "Zr", "Zr", "Zr", "Zr", "Zr", "Rh", "Rh", "Rh", "Rh", "Rh"], "cartesian_positions_angstrom": [[-8.236, -1.224, -14.336], [-2.645, 1.465, -14.337], [-8.242, 1.468, -14.331], [-2.639, 4.155, -14.328], [-5.448, 4.139, -14.306], [-5.438, 1.45, -14.308], [-11.029, -1.232, -14.249], [-13.834, -1.232, -14.25], [-13.834, 1.469, -14.246], [-11.025, 1.469, -14.246], [-6.947, 2.787, -12.319], [-3.937, 0.091, -12.326], [-1.362, 2.809, -12.275], [-9.52, 0.118, -12.279], [-12.428, 0.11, -12.383], [-4.161, 2.79, -12.37], [-6.718, 0.107, -12.368], [-12.433, 2.78, -12.172], [-9.654, 2.832, -12.3], [-1.232, 0.145, -12.295], [-3.058, -0.001, -10.284], [-0.007, 0.002, -10.322], [-7.812, 2.688, -10.279], [-10.864, 2.693, -10.322], [-9.329, -0.017, -10.175], [-1.542, 2.672, -10.172], [-6.251, 0.002, -10.225], [-4.62, 2.691, -10.225], [-12.424, -0.003, -10.202], [-6.218, 1.812, -9.701], [-4.652, -0.878, -9.703], [-12.424, 1.787, -9.669], [-10.878, -0.902, -9.666], [-13.969, -0.902, -9.664], [-7.787, -0.917, -9.642], [-3.085, 1.772, -9.642], [-9.319, 1.749, -9.625], [-1.552, 4.438, -9.625], [-6.218, 1.804, -7.78], [-4.652, -0.886, -7.781], [-12.424, 1.8, -7.77], [-10.874, -0.908, -7.755], [0.003, 1.782, -7.755], [-1.546, 4.487, -7.744], [-9.325, 1.797, -7.744], [-7.768, -0.903, -7.744], [-3.103, 1.786, -7.744], [-4.662, 2.697, -7.191], [-6.208, 0.008, -7.191], [-12.424, -0.002, -7.18], [-10.876, 2.692, -7.157], [-13.971, -2.688, -7.156], [-3.11, -0.001, -7.161], [-9.322, -0.009, -7.167], [-7.761, 2.689, -7.162], [-1.549, 2.681, -7.167], [-12.423, 0.002, -5.275], [-9.32, -0.0, -5.268], [-10.873, 2.688, -5.263], [-6.21, 0.002, -5.28], [-7.765, 2.688, -5.266], [-3.106, -0.002, -5.265], [-4.661, 2.693, -5.28], [0.002, -0.002, -5.263], [-1.551, 2.689, -5.268], [0.001, 1.794, -4.68], [-10.872, -0.896, -4.68], [-12.424, 1.791, -4.676], [-7.762, -0.895, -4.684], [-9.317, 1.792, -4.678], [-4.662, 4.483, -4.683], [-6.209, 1.793, -4.683], [-1.554, 4.482, -4.678], [-3.109, 1.795, -4.684], [0.0, 1.793, -2.781], [-10.871, -0.897, -2.781], [-12.424, 1.793, -2.781], [-7.765, -0.897, -2.781], [-9.318, 1.793, -2.781], [-4.659, 4.483, -2.781], [-6.212, 1.793, -2.781], [-1.553, 4.483, -2.781], [-3.106, 1.793, -2.781], [-12.424, 0.0, -2.193], [-9.318, 0.0, -2.193], [-10.871, 2.69, -2.193], [-6.212, 0.0, -2.193], [-7.765, 2.69, -2.193], [-3.106, 0.0, -2.193], [-4.659, 2.69, -2.193], [0.0, 0.0, -2.193], [-1.553, 2.69, -2.193], [-12.424, 0.0, -0.294], [-9.318, 0.0, -0.294], [-10.871, 2.69, -0.294], [-6.212, 0.0, -0.294], [-7.765, 2.69, -0.294], [-3.106, 0.0, -0.294], [-4.659, 2.69, -0.294], [0.0, 0.0, -0.294], [-1.553, 2.69, -0.294], [0.0, 1.793, 0.294], [-10.871, -0.897, 0.294], [-12.424, 1.793, 0.294], [-7.765, -0.897, 0.294], [-9.318, 1.793, 0.294], [-4.659, 4.483, 0.294], [-6.212, 1.793, 0.294], [-1.553, 4.483, 0.294], [-3.106, 1.793, 0.294], [0.0, 1.793, 2.193], [-10.871, -0.897, 2.193], [-12.424, 1.793, 2.193], [-7.765, -0.897, 2.193], [-9.318, 1.793, 2.193], [-4.659, 4.483, 2.193], [-6.212, 1.793, 2.193], [-1.553, 4.483, 2.193], [-3.106, 1.793, 2.193], [-12.424, 0.0, 2.781], [-9.318, 0.0, 2.781], [-10.871, 2.69, 2.781], [-6.212, 0.0, 2.781], [-7.765, 2.69, 2.781], [-3.106, 0.0, 2.781], [-4.659, 2.69, 2.781], [0.0, 0.0, 2.781], [-1.553, 2.69, 2.781], [-12.423, 0.011, 4.677], [-9.322, -0.0, 4.683], [-10.877, 2.696, 4.681], [-6.208, 0.008, 4.678], [-7.759, 2.69, 4.683], [-3.113, 0.001, 4.683], [-4.662, 2.699, 4.677], [0.006, 0.004, 4.682], [-1.551, 2.689, 4.683], [0.013, 1.798, 5.27], [-10.885, -0.892, 5.274], [-12.422, 1.795, 5.29], [-7.756, -0.889, 5.258], [-9.323, 1.801, 5.256], [-4.668, 4.485, 5.285], [-6.201, 1.796, 5.281], [-1.551, 4.49, 5.256], [-3.117, 1.8, 5.262], [-9.325, 1.803, 7.146], [-1.55, 4.49, 7.146], [-7.752, -0.887, 7.149], [-3.124, 1.802, 7.155], [-13.953, -0.887, 7.17], [-10.897, -0.887, 7.177], [-6.189, 1.801, 7.191], [-4.678, -0.891, 7.198], [-12.419, 1.799, 7.208], [-1.552, 2.683, 7.696], [-9.32, -0.003, 7.697], [-7.764, 2.693, 7.716], [-3.106, 0.006, 7.732], [-0.009, 0.013, 7.765], [-10.858, 2.706, 7.783], [-6.228, 0.018, 7.806], [-4.646, 2.707, 7.819], [-12.428, 0.019, 7.832], [-1.556, 2.634, 9.555], [-9.312, -0.045, 9.558], [-7.781, 2.662, 9.586], [-3.083, -0.017, 9.608], [-0.044, 0.009, 9.663], [-10.819, 2.714, 9.698], [-6.266, 0.038, 9.75], [-4.617, 2.733, 9.78], [-12.434, 0.05, 9.811], [-1.574, 4.37, 10.206], [-9.278, 1.69, 10.217], [-7.828, -0.975, 10.256], [-3.044, 1.733, 10.286], [-0.052, 1.793, 10.327], [-12.425, 1.932, 10.359], [-10.829, -0.856, 10.339], [-4.652, -0.78, 10.346], [-6.231, 1.887, 10.346], [-1.412, 2.941, 12.627], [-9.65, 0.224, 12.638], [-7.049, 2.89, 12.684], [-4.069, 0.191, 12.717], [-12.557, -2.493, 12.765], [-12.512, 0.192, 12.815], [-4.251, 2.879, 12.834], [-6.828, 0.201, 12.862], [-9.841, 2.919, 12.924], [-1.303, 0.252, 12.95], [-2.761, 4.246, 14.746], [-13.938, 1.549, 14.734], [-11.139, 1.545, 14.728], [-8.336, 1.556, 14.749], [-8.344, -1.12, 14.752], [-5.553, -1.146, 14.723], [-5.545, 1.552, 14.73], [-2.755, 1.582, 14.756], [-13.932, -1.103, 14.76], [-11.143, -1.113, 14.754], [-6.943, 0.22, 16.742], [-4.15, 2.912, 16.749], [-12.541, 0.226, 16.754], [-9.737, 2.911, 16.733], [-1.367, 0.225, 16.736], [-6.938, 2.909, 16.732], [-4.158, 0.218, 16.732], [-12.54, -2.471, 16.733], [-9.74, 0.227, 16.735], [-1.362, 2.922, 16.746], [-5.545, 1.569, 18.734], [-2.758, 4.262, 18.742], [-11.138, 1.571, 18.726], [-8.336, -1.12, 18.725], [-13.948, -1.119, 18.724], [-8.338, 1.572, 18.728], [-5.546, -1.121, 18.735], [-13.947, 1.574, 18.728], [-11.135, -1.12, 18.722], [-2.76, 1.571, 18.74], [-6.943, 0.225, 20.705], [-4.152, 2.918, 20.723], [-12.554, 0.226, 20.688], [-9.726, 2.915, 20.694], [-1.362, 0.225, 20.709], [-6.933, 2.918, 20.727], [-4.153, 0.227, 20.743], [-12.538, -2.463, 20.693], [-9.741, 0.223, 20.698], [-1.37, 2.916, 20.729]]}}, {"contact_face": "(111)", "contact_strains_percent": [-3.2, -3.2], "area_angstrom2": 25.1, "formula": "Al27N27Rh16Zr7", "electron_barrier_eV": 3.37, "hole_barrier_eV": 2.24, "interface_energy_J_per_m2": 2.0, "rough_electron_barrier_at_the_opposite_face_eV": 1.87, "k_mesh": [6, 6, 1], "largest_force_eV_per_angstrom": 0.116, "relaxation_settled": true, "thickest_mixed_layer_angstrom": 0.0, "contact_atoms": 23, "contact_atoms_over_3.6_angstrom_from_the_semiconductors": 16, "structure_from_the_learned_potential": {"lattice_angstrom": [[0.0, 5.38, 0.0], [-4.659, -2.69, 0.0], [1.059, -1.033, 36.391]], "species": ["Zr", "Rh", "Rh", "Rh", "Zr", "Zr", "Rh", "N", "N", "N", "Al", "Al", "Al", "N", "N", "N", "Al", "Al", "Al", "N", "N", "N", "Al", "Al", "Al", "N", "N", "N", "Al", "Al", "Al", "N", "N", "N", "Al", "Al", "Al", "N", "N", "N", "Al", "Al", "Al", "N", "N", "N", "Al", "Al", "Al", "N", "N", "N", "Al", "Al", "Al", "N", "N", "N", "Al", "Al", "Al", "Rh", "Rh", "Rh", "Zr", "Zr", "Rh", "Rh", "Rh", "Zr", "Rh", "Rh", "Rh", "Zr", "Rh", "Rh", "Rh"], "cartesian_positions_angstrom": [[-2.592, 3.734, -14.5], [-2.768, 1.035, -14.426], [-0.336, 2.362, -14.338], [-0.306, 5.096, -14.282], [-1.568, 0.966, -12.172], [-4.632, 0.965, -12.104], [-3.544, -1.57, -12.102], [-1.505, 2.672, -10.338], [-3.102, 0.073, -10.348], [-0.06, 5.327, -10.306], [-1.604, -0.923, -9.655], [-4.636, -0.916, -9.661], [-3.094, 1.849, -9.649], [-1.565, 4.478, -7.793], [-4.649, -0.901, -7.797], [-3.102, 1.8, -7.792], [-0.005, -0.003, -7.164], [-3.107, 0.002, -7.157], [-1.547, 2.687, -7.158], [-3.107, 0.0, -5.285], [-0.001, -0.002, -5.29], [-1.551, 2.688, -5.286], [0.0, 1.792, -4.665], [-1.553, 4.482, -4.666], [-3.106, 1.793, -4.666], [0.0, 1.793, -2.781], [-1.553, 4.483, -2.781], [-3.106, 1.793, -2.781], [-3.106, 0.0, -2.193], [0.0, 0.0, -2.193], [-1.553, 2.69, -2.193], [-3.106, 0.0, -0.294], [0.0, 0.0, -0.294], [-1.553, 2.69, -0.294], [0.0, 1.793, 0.294], [-1.553, 4.483, 0.294], [-3.106, 1.793, 0.294], [0.0, 1.793, 2.193], [-1.553, 4.483, 2.193], [-3.106, 1.793, 2.193], [-3.106, 0.0, 2.781], [0.0, 0.0, 2.781], [-1.553, 2.69, 2.781], [-3.106, 0.0, 4.688], [0.0, 0.0, 4.676], [-1.553, 2.69, 4.693], [0.002, 1.786, 5.267], [-1.547, 4.489, 5.267], [-3.114, 1.796, 5.268], [-1.541, -0.884, 7.176], [-3.122, 1.799, 7.176], [-4.654, -0.912, 7.176], [-1.553, 2.692, 7.714], [-3.106, 0.002, 7.736], [-0.0, 0.002, 7.797], [-1.553, 2.69, 9.591], [-3.105, 0.0, 9.634], [-0.001, 5.38, 9.802], [-1.603, 4.437, 10.281], [-0.015, 1.86, 10.279], [-3.042, 1.774, 10.279], [-2.322, 4.048, 12.704], [-2.348, 1.363, 12.702], [-0.012, 2.682, 12.7], [-0.008, 0.008, 12.786], [-1.562, 2.701, 14.998], [-3.897, -1.332, 15.058], [-1.563, 0.003, 15.056], [-3.885, 1.356, 15.057], [-3.117, 0.012, 17.36], [-3.112, 2.704, 17.342], [-0.78, 4.038, 17.354], [-0.788, 1.355, 17.353], [-0.022, 0.009, 19.665], [0.006, 2.701, 19.691], [-2.34, 1.359, 19.631], [-2.342, -1.341, 19.634]]}, "structure_relaxed_in_r2scan": {"lattice_angstrom": [[0.0, 5.38, 0.0], [-4.659, -2.69, 0.0], [1.265, -1.096, 36.486]], "species": ["Zr", "Rh", "Rh", "Rh", "Zr", "Zr", "Rh", "N", "N", "N", "Al", "Al", "Al", "N", "N", "N", "Al", "Al", "Al", "N", "N", "N", "Al", "Al", "Al", "N", "N", "N", "Al", "Al", "Al", "N", "N", "N", "Al", "Al", "Al", "N", "N", "N", "Al", "Al", "Al", "N", "N", "N", "Al", "Al", "Al", "N", "N", "N", "Al", "Al", "Al", "N", "N", "N", "Al", "Al", "Al", "Rh", "Rh", "Rh", "Zr", "Zr", "Rh", "Rh", "Rh", "Zr", "Rh", "Rh", "Rh", "Zr", "Rh", "Rh", "Rh"], "cartesian_positions_angstrom": [[-2.782, 3.818, -14.625], [-2.93, 1.107, -14.37], [-0.514, 2.376, -14.38], [-0.527, 5.084, -14.409], [-1.59, 0.932, -12.139], [-4.658, 0.862, -12.131], [-3.648, -2.159, -12.308], [-1.494, 2.659, -10.3], [-3.102, 0.059, -10.317], [-0.062, 5.346, -10.201], [-1.603, -0.927, -9.653], [-4.62, -0.914, -9.652], [-3.103, 1.834, -9.661], [-1.571, 4.471, -7.759], [-4.648, -0.895, -7.758], [-3.098, 1.796, -7.763], [-0.004, -0.005, -7.184], [-3.106, 0.004, -7.161], [-1.549, 2.684, -7.164], [-3.106, 0.001, -5.268], [-0.002, -0.003, -5.281], [-1.552, 2.687, -5.27], [0.0, 1.79, -4.678], [-1.552, 4.482, -4.677], [-3.108, 1.794, -4.677], [0.0, 1.793, -2.781], [-1.553, 4.483, -2.781], [-3.106, 1.793, -2.781], [-3.106, 0.0, -2.193], [0.0, 0.0, -2.193], [-1.553, 2.69, -2.193], [-3.106, 0.0, -0.294], [0.0, 0.0, -0.294], [-1.553, 2.69, -0.294], [0.0, 1.793, 0.294], [-1.553, 4.483, 0.294], [-3.106, 1.793, 0.294], [0.0, 1.793, 2.193], [-1.553, 4.483, 2.193], [-3.106, 1.793, 2.193], [-3.106, 0.0, 2.781], [0.0, 0.0, 2.781], [-1.553, 2.69, 2.781], [-3.106, 0.001, 4.676], [-0.001, -0.0, 4.665], [-1.552, 2.689, 4.681], [0.003, 1.785, 5.275], [-1.548, 4.489, 5.275], [-3.114, 1.796, 5.275], [-1.542, -0.883, 7.167], [-3.122, 1.796, 7.168], [-4.655, -0.912, 7.167], [-1.553, 2.691, 7.731], [-3.107, -0.0, 7.759], [0.0, 0.0, 7.818], [-1.552, 2.69, 9.587], [-3.106, 0.001, 9.641], [-0.001, 5.38, 9.78], [-1.598, 4.435, 10.299], [-0.017, 1.856, 10.301], [-3.042, 1.78, 10.3], [-2.328, 4.038, 12.722], [-2.361, 1.338, 12.723], [-0.018, 2.671, 12.727], [-0.007, -0.002, 12.845], [-1.569, 2.688, 15.002], [-3.891, -1.337, 15.084], [-1.565, -0.005, 15.081], [-3.888, 1.341, 15.084], [-3.115, 0.004, 17.378], [-3.114, 2.698, 17.372], [-0.788, 4.031, 17.365], [-0.789, 1.351, 17.358], [-0.015, 0.004, 19.678], [0.01, 2.701, 19.668], [-2.337, 1.356, 19.662], [-2.337, -1.322, 19.678]]}}], "notes_on_the_results": {"notes": ["the search could add or remove atoms at the chemical potentials given, as if from a reservoir, and the interface energy includes what that gained; had the two crystals been their only source, with pure elements left over, the same cells would give 2.60 J/m², or less if those elements reacted in turn"]}, "run_times": ["structure search with the learned potential PET-MAD, 3 runs (77 to 232 atoms): 336 to 1,699 s each on 16 vCPUs (AMD EPYC, Intel Xeon).", "r²SCAN relaxation in our DFT code, 2 runs (77 to 232 atoms): 184 to 1,161 s each on 16 vCPUs (AMD EPYC).", "r²SCAN single point in our DFT code (232 atoms): 1,528 s on 16 vCPUs (AMD EPYC).", "r²SCAN single point in our DFT code (77 atoms): 54 s on 16 vCPUs (AMD EPYC)."]}